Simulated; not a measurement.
{"formula": "Sr2RhGa", "space_group": "R3m", "property": "relaxed structure and formation energy", "method": {"name": "r²SCAN+rVV10", "program": "dft", "known_error": "On layered crystals in our tests, it missed measured formation enthalpies by 0.08 eV per atom and volumes by 1.9% on average. Its competing phases and elements may have used any of our builds. Put on one zero, their energies agreed within 0.13 meV per atom in nine of ten, but about one magnetic run in fifty ended in another state."}, "notes": ["A learned potential took the relaxation's first steps, and DFT finished it. No distortion of lower symmetry was looked for, except any that an order of spins or orbitals brings, so the crystal may be unstable against one.", "The hull is built from a list of measured and predicted phases of these elements, in the same method. Most of those were relaxed by a learned potential and then loosely by DFT, which in a few left the potential's cell as it was.", "In our tests the cohesive energies of 22 transition metals missed by 0.4 eV per atom on average, and a compound carries its elements' errors in proportion.", "The states at the Fermi level are averaged over about 0.1 eV.", "A label such as Sr1 counts that element's sites, in the structure's order.", "Our list of phases has no other structure of this formula, so none was compared."], "values": {"formation_energy_eV_per_atom": -0.494, "energy_above_hull_meV_per_atom": 17, "cohesive_energy_eV_per_atom": 3.68, "band_gap_eV": 0.0, "states_at_fermi_level_per_eV_per_atom": 0.67, "unenhanced_sommerfeld_coefficient_mJ_per_K2_per_mol_of_atoms": 1.57, "density_g_per_cm3": 4.46, "volume_Å3_per_atom": 32.4, "magnetic_order": "none", "dimensions_of_bonding": 2, "is_polar": true, "nearest_neighbours_Å": {"Rh–Ga": 2.47, "Sr–Rh": 3.24, "Sr–Ga": 3.25}, "neighbours": {"Sr1": "3 Rh at 3.24 Å and 3 Ga at 3.25 Å", "Sr2": "3 Ga at 3.25 Å and 3 Rh at 3.25 Å", "Rh": "3 Ga at 2.47 Å and 6 Sr (3 at 3.24 and 3 at 3.25 Å)", "Ga": "3 Rh at 2.47 Å and 6 Sr at 3.25 Å"}, "lowest_mixture_of_other_formulas": [{"formula": "SrRhGa", "space_group": "P4/nmm", "share_of_atoms": 0.75, "formation_energy_eV_per_atom": -0.682, "structure_is_from": "OQMD"}, {"formula": "Sr", "share_of_atoms": 0.25}], "energy_above_that_mixture_meV_per_atom": 17}, "structure": {"cell": {"a": 4.282, "c": 24.484}, "sites": [["Sr", "3a", 0, 0, 0], ["Sr", "3a", 0, 0, 0.1721], ["Rh", "3a", 0, 0, 0.4191], ["Ga", "3a", 0, 0, 0.7528]], "relaxed_in": "r²SCAN+rVV10", "before_relaxation": {"source": "a calculated one from the Alexandria database", "space_group": "R3m", "cell": {"a": 4.343, "c": 24.2}, "sites": [["Sr", "3a", 0, 0, 0], ["Sr", "3a", 0, 0, 0.1738], ["Rh", "3a", 0, 0, 0.4199], ["Ga", "3a", 0, 0, 0.7536]]}}, "notes_on_the_results": {"notes": ["The strongest bonds, judged by their lengths, form layers, and the shortest contact between those is Sr–Sr at 4.66 Å.", "The formation energy is relative to fcc Sr (ferromagnetic in r²SCAN+rVV10, unlike the real metal; the moments lower that metal by about 8 meV per Sr atom), fcc Rh and α-Ga.", "The relaxed crystal is itself among the listed phases, one from Alexandria.", "No moments survive from a start with parallel spins."]}, "run_times": {"relaxation_and_ground_state": ["The learned potential PET-MAD, first guess at the structure, which DFT may not use (4 atoms): 12 s on 4 vCPUs (Intel Xeon).", "r²SCAN+rVV10 single point, 3 runs (4 atoms): from 6 s (256 k-points, light settings) to 12 s (256 k-points, spin-polarised, light settings) on 4 vCPUs (AMD EPYC), summing to 30 s.", "r²SCAN+rVV10 relaxation (4 atoms, 338 k-points, 6 steps): 26 s on 4 vCPUs (AMD EPYC).", "r²SCAN+rVV10 relaxation (4 atoms, 2,048 k-points, 5 steps): 23 s on 16 vCPUs (AMD EPYC).", "r²SCAN+rVV10 single point with band energies (4 atoms, 392 k-points, bands at 180 k-points): 23 s on 4 vCPUs (AMD EPYC).", "Together these used 12 vCPU-minutes."]}}